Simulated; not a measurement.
{"formula": "SrSnSiS4", "space_group": "P2_1/m", "property": "Bader charges", "method": {"name": "r²SCAN, with Bader's analysis of the density", "program": "our DFT code", "known_error": "In our tests on over 100 crystals, our DFT code's and VASP's mean charges of an element differed by 0.01 e in the median, and by about 0.3 e at most, in perchlorates, where our DFT code's match a calculation with all the electrons."}, "notes": ["Sites are numbered by element in the order of the structure's list, and are given only where an element's atoms differ by 0.05 e or more.", "A Bader charge is not an oxidation state: in a salt it's usually smaller, and in an alloy it also counts how the atoms share the space.", "Our own script averages the atoms' charges, and gives any maximum of the density on a bond between two like atoms of a non-metal or metalloid to those atoms.", "The values leave out spin–orbit coupling.", "The remaining notes are on the crystal's structure and ground state.", "The gap in r²SCAN is typically 20 to 30% too narrow, by our tests."], "structure": {"cell": {"a": 6.546, "b": 6.534, "c": 8.404, "beta": 107.64}, "sites": [["Sr", "2e", 0.2242, 0.25, 0.0427], ["Sn", "2e", 0.2343, 0.25, 0.5496], ["Si", "2e", 0.7807, 0.25, 0.2152], ["S", "2e", 0.5725, 0.25, 0.3601], ["S", "2e", 0.6455, 0.25, 0.9542], ["S", "4f", -0.0033, -0.0004, 0.7177]], "relaxed_in": "r²SCAN", "starting_structure": "a calculated one from the Alexandria database"}, "values": {"mean_charges_e": {"Sr": 1.58, "Sn": 1.18, "Si": 2.7, "S": -1.36}, "charges_of_unlike_sites_e": {"S1": -1.38, "S2": -1.45, "S3": -1.31}, "mean_basin_volumes_Å3": {"Sr": 19.2, "Sn": 24.2, "Si": 5.4, "S": 30.6}}, "ground_state": {"method": "r²SCAN", "program": "our DFT code", "energy_above_hull_meV_per_atom": 44, "magnetic_order": "none"}, "run_times": {"this_property": ["Our DFT code, r²SCAN single point with Bader charges (14 atoms, 120 k-points): 16 s on 16 vCPUs (AMD EPYC)."]}}